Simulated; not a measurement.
{"formula": "Ba(ClO3)2·H2O", "space_group": "C2/c", "property": "point defect", "of": {"defect": "K on Ba's site"}, "method": {"name": "HSE06 supercell at one k-point, with the atoms held where r²SCAN left them after a search in PBEsol, and corrected for its size", "program": "VASP 6.6.1, with our DFT code for the band gap and the permittivities, and pydefect 0.10.1 for the correction", "known_error": "Only two deep acceptors' levels were checked, which were 0.06 and 0.13 eV deeper than measured; it binds localised holes less deeply than our study in r²SCAN, by up to 2 eV in the widest gaps."}, "notes": ["Charges from +1 to −1 were calculated, in a supercell of 96 atoms whose images lie 11.9 Å apart. There, at one mean-value k-point, away from Γ, VASP relaxed ten defect structures with PBEsol, and then, with r²SCAN, the best at each charge that the defect held. A relaxation stops, often at its first step in the second functional, once it is predicted to gain under 4 meV more in the first or 8 meV in the second, and that gain is counted. One that runs out of steps may have up to 50 meV left. The size correction (after Kumagai and Oba) uses a static permittivity of 6.2 to 7.9 by axis.", "Only the nearest neighbours are listed, so longer bonds may be left out.", "The remaining notes are on the crystal's structure and ground state.", "The gap in r²SCAN is typically 20 to 30% too narrow, by our tests."], "caution": "Some of these results are doubtful; see the notes after them.", "structure": {"cell": {"a": 12.572, "b": 7.858, "c": 8.922, "beta": 131.6}, "sites": [["Ba", "4e", 0, 0.1441, 0.25], ["H", "8f", 0.0419, 0.2715, 0.8651], ["Cl", "8f", 0.1953, 0.4755, 0.6928], ["O", "4e", 0, 0.8008, 0.25], ["O", "8f", 0.1153, 0.3605, 0.1191], ["O", "8f", 0.1523, 0.0174, 0.6364], ["O", "8f", 0.191, 0.4106, 0.5306]], "relaxed_in": "r²SCAN", "starting_structure": "a measured one from the Crystallography Open Database"}, "values": {"host_band_gap_eV": 7.1, "stable_charges": [0, -1], "further_charges_may_be_stable": true, "transition_levels": [{"charges": "0/-1", "above_valence_band_eV": null, "below_conduction_band_eV": null}]}, "ground_state": {"method": "r²SCAN", "program": "our DFT code", "energy_above_hull_meV_per_atom": 97, "magnetic_order": "none"}, "notes_on_the_results": {"notes": ["VASP then ran HSE06 on two of the defect's structures and on the perfect cell, with the atoms held. Those are the states that were stable in r²SCAN or might become so, and the hybrid hasn't tested any other charge. The valence-band top is the perfect cell's highest level, moved by r²SCAN's step from its k-point to the true top, and the gap of 7.1 eV is HSE06's by our DFT code.", "As the Fermi level rises through the gap, the defect's charge goes from 0 to −1. (0/−1) isn't settled: at a charge of 0, the study in r²SCAN, with self-interaction taken out, traps its hole, and the hybrid binds it less than that study does, and by under 0.6 eV if at all, on a structure from that study. It isn't known whether the defect can turn positive.", "Counting from the valence-band top, the study from r²SCAN's energies, in the same gap, has (0/−1) at 1.77 eV. That study's energy at a charge of 0 isn't plain r²SCAN's, whose self-interaction tends to spread a carrier. The trapped hole's energy is taken from its orbital, as calculated in the same structure without that carrier.", "At a charge of −1, it has 11 O at 2.72 to 3.09 Å, where Ba had 11 O at 2.70 to 3.00 Å.", "With self-interaction taken out, the study in r²SCAN traps a hole 1.77 eV from the valence-band top, at a charge of 0. Methods can differ by half an eV or more on such a carrier, even on one structure.", "These further numbers aren't settled. A state at a charge of 0 isn't counted, since a carrier is bound less than in r²SCAN with its self-interaction taken out. If it is counted, then by HSE06's own states, at 0 and −1, (0/−1) lies 0.50 eV above the valence-band top.", "No starting structure put a second hole into the first one's distortion, so a state with two may lie lower than any here, which would deepen its level or add one.", "HSE06 often makes so wide a gap too narrow, by a few tenths of an eV or, in the widest, by over 2 eV, so levels may lie further from one edge or both than is given, and one just inside the true gap may be missed."]}, "run_times": {"this_property": ["Our DFT code, r²SCAN single point (24 atoms, 3×3×3 k-mesh): 10 s on 4 vCPUs (Intel Xeon).", "Our DFT code, HSE06 single point with band energies (24 atoms, 16 k-points, bands at 4 k-points): 65 s on 16 vCPUs (AMD EPYC).", "Our DFT code, r²SCAN single point with band energies (24 atoms, 60 k-points, bands at 4 k-points): 9 s on 16 vCPUs (Intel Xeon).", "Our DFT code, r²SCAN DFPT Γ-point phonons, permittivity and Born charges with their ground state (24 atoms, 3×3×3 k-mesh, further k-points of its own for the field's response): 28 s on 16 vCPUs (AMD EPYC).", "pydefect, finite-size charge corrections, 17 runs: 2 to 3 s each on 4 vCPUs, summing to 43 s.", "Its runs, timed or not, include those on the perfect crystal, and the semilocal search for the defect's structures."]}}